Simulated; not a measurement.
{"property": "adsorption energy", "adsorbate": "SO2", "adsorbate_name": "sulfur dioxide", "adsorbate_formula": "O2S", "surface": "α-cristobalite SiO₂(101) with 4.9 single silanols per nm²", "series": ["Adsorption of SO2 on hydroxylated crystalline oxides, changing the oxide", "Adsorption of SO2 on hydroxylated SiO₂, changing its form and face", "Adsorption of SO2 on the metals, nitrides and oxides that meet in selective deposition, changing the surface"], "definition": "The energy of the slab with one adsorbate, less those of the relaxed clean slab and the free adsorbate, so that a negative one means binding. It has no zero-point, thermal or spin–orbit term.", "method": "Plane-wave PAW DFT, with a dipole correction and Gaussian smearing of 0.01 eV, extrapolated to none. r²SCAN+rVV10 relaxed the slabs at a cutoff of 570 eV with the Γ point. rev-vdW-DF2, RPBE-D3, HSE06-D3 and ωB97M-V are self-consistent single points on those structures, at 510 eV (570 for ωB97M-V). D3 is the dftd3 library's, with zero damping for RPBE and Becke–Johnson damping for HSE06. The free adsorbate is in a box, at Γ. The DFT code's cutoffs are the middle of a smooth edge, and its single points have its search for lower electronic states. The slab's runs have no spin, and that with the adsorbate was tested for a magnetic state.", "slab": "The slab was cut from the bulk crystal, with two sheets of tetrahedra. Its lowest layers are held at the bulk's places, and their cut bonds are capped with H. Its top was annealed with the learned potential PET-MAD-S 1.6, and r²SCAN+rVV10 then chose among several forms. Its cell has 64 O, 32 Si and 16 H, and one adsorbate on one side, which is 0.61 per nm².", "search": "The learned potential PET-MAD with D3 proposed poses from 80 starts and 24 further moves. DFT took a few steps in 10 trials, and went on to relax 5. The search was for the whole molecule, and didn't look for its reactions, whose products may lie much lower. Starts were put in contact, so a barrier may lie between the gas and a structure here.", "known_errors": "Against 14 measured energies of small molecules on hydroxylated silica, r²SCAN+rVV10 failed our check. It missed them by 0.51 eV on average (95% of their mean), mostly binding too strongly, and changes between like cases by 0.30 eV (326%). The other methods' errors in the energies were 83% in rev-vdW-DF2, 78% in RPBE-D3, 101% in HSE06-D3 and 93% in ωB97M-V. All but one of those cases set a powder against the best site of a small patch of glass, which has deep hollows and strained Si. They leave out additions across a Si–O bond, by a rule made after the first results. On quartz, the one crystal, r²SCAN+rVV10's error was 5%. In 76 adsorptions of molecules on silicon and, less often, its oxide and nitride, mostly weak ones, the mean differences from our values corrected to CCSD(T) were 8% (0.05 eV) for r²SCAN+rVV10, 10% for rev-vdW-DF2, 12% for ωB97M-V, 15% for RPBE-D3 and 17% for HSE06-D3. In 70 random cases, two searches that were at least as thorough as this one differed by over 0.05 eV in five (by up to 1.2 eV, or about 50%), and in a sixth only one of them found a minimum with the molecule whole. So a lower structure is missed in a few per cent or more. In 25 cases, 1.3 to 2 times the area moved the energy by 0.02 eV on average (1%), and 0.19 at most. In 27 cases on nine crystalline faces, a slab half as thick again moved it by 0.01 eV on average (1%) and 0.08 at most, but on rutile TiO₂(110) the thickness moved it by up to 0.3 eV (12%).", "adsorption_energy_eV": {"r²SCAN+rVV10": -0.54, "rev-vdW-DF2": -0.48, "RPBE-D3": -0.4, "HSE06-D3": -0.54, "ωB97M-V": -0.51}, "agreement": "The 5 functionals agree on the sign. They span 0.14 eV, or 26% of r²SCAN+rVV10's value.", "log10_of_the_desorption_rate_per_s": {"about": "Only an estimate, which takes the binding energy for the barrier. Its prefactor of 1e16 per second is assumed, and could be off by two or three powers of ten. Each 0.1 eV of error in the energy is about another, and r²SCAN+rVV10 mostly binds too strongly, so the true rate is probably higher, and may lie outside the range. A reaction may come first.", "150 °C": {"r²SCAN+rVV10": 10, "range_over_the_functionals": [10, 11]}, "300 °C": {"r²SCAN+rVV10": 11, "range_over_the_functionals": [11, 12]}}, "in_r²SCAN+rVV10": {"geometry": {"about": "A bond here is a distance within 0.4 Å of the sum of two covalent radii, or 0.3 Å with H.", "binding": "No atom of it is within bonding distance of the surface. It accepts 2 hydrogen bonds.", "hydrogen_bonds_ang": [{"surface O–H···O": 1.95}, {"surface O–H···O": 1.97}], "height_of_its_lowest_O_over_the_outermost_O_ang": 1.46, "its_most_changed_bonds_free_and_adsorbed_ang": {"S–O": [[1.437, 1.444], [1.437, 1.442]]}, "largest_move_in_the_slab_but_for_H_ang": {"O": 0.29}, "shortest_distance_to_its_periodic_images_ang": 10.57}, "parts_of_the_energy_eV": {"straining_the_slab": 0.12, "straining_the_adsorbate": 0.01, "joining_the_two_in_those_shapes": -0.67}, "rVV10's_term_within_the_whole_eV": -0.13, "bader_charges_e": {"net_on_the_adsorbate's_atoms": -0.03, "at_its_closest_bonds_before_and_after": {"surface H (which had bonds to 1 O)": [0.62, 0.65], "adsorbate O (which had bonds to 1 S)": [-1.23, -1.27]}}, "dipole_of_the_free_adsorbate_debye": 1.56, "shift_of_the_vacuum_level_on_adsorption_eV": -0.26, "vibrations": {"about": "Harmonic and unscaled. The slab is fixed. Modes against the surface are rough, and those under 100 cm⁻¹ aren't listed.", "free_per_cm": [1369, 1166, 519], "adsorbed_per_cm": [1329, 1160, 532, 228, 142, 118], "change_of_zero_point_energy_on_adsorption_eV": 0.04}, "other_relaxed_structures": [{"binding": "No atom of it is within bonding distance of the surface. It accepts 2 hydrogen bonds.", "energy_from_the_same_zero_eV": -0.48}, {"binding": "It has become HO3S (with OH from the slab, bonded to the surface's Si). Within the slab 1 Si–O bond opened.", "energy_from_the_same_zero_eV": -0.47}], "structure": {"about": "In Å, from the slab's nearest atom, with z along the outward normal.", "cell_ang": [[12.857, 0.0, 0.0], [-2.052, 12.692, 0.0], [0.0, 0.0, 25.0]], "adsorbate": ["O 1.16 -3.23 1.50", "S 1.99 -2.05 1.56", "O 1.46 -0.83 0.99"], "nearest_atoms_of_the_slab": ["H 0.00 0.00 0.00", "H -0.04 -3.29 -0.05", "O 3.34 -2.74 -0.47", "O -0.38 -2.87 -0.85", "O -0.63 0.59 -0.43", "H 3.32 -3.71 -0.50", "O 2.14 -1.15 -2.23", "Si 3.49 -1.98 -1.92", "Si -0.26 1.24 -1.87", "Si -0.43 -3.60 -2.29"]}}, "orbital_levels_from_the_vacuum_eV": {"about": "A thin slab's edges differ from a thick crystal's, and may be those of either face. An empty level within 1.2 eV of the vacuum is left out.", "r²SCAN+rVV10": {"clean_slab_over_the_whole_zone": {"highest_filled": -8.31, "lowest_empty": -1.59}, "free_adsorbate": {"highest_filled": -8.32, "lowest_empty": -4.34}, "with_the_adsorbate_on_the_mesh": {"highest_filled": -7.99, "lowest_empty": -4.15, "shares_of_those_on_the_adsorbate": [0.02, 0.93]}}, "HSE06": {"clean_slab_over_the_whole_zone": {"highest_filled": -9.17, "lowest_empty": -1.4}, "free_adsorbate": {"highest_filled": -9.21, "lowest_empty": -3.88}, "with_the_adsorbate_on_the_mesh": {"highest_filled": -8.86, "lowest_empty": -3.69, "shares_of_those_on_the_adsorbate": [0.02, 0.93]}}}, "runs_below": "They are those on the slab with its adsorbate, and any that ran out of memory. The references' had like inputs, and are left out with their warnings. The first steps were stopped after six on purpose, which the DFT code can call a failure.", "run_times": ["search for poses with the learned potential PET-MAD-S 1.6.0 and D3 (115 atoms): 1,114 s on 16 vCPUs (AMD EPYC).", "r²SCAN+rVV10 first steps from several poses in the DFT code, 3 runs (115 atoms): 184 to 281 s each on 8 vCPUs (AMD EPYC, Intel Xeon).", "r²SCAN+rVV10 relaxation, 5 runs (115 atoms): 30 to 201 s each on 8 vCPUs (AMD EPYC).", "r²SCAN+rVV10 forces at displaced structures, for vibrations, in the DFT code (115 atoms): 572 s on 8 vCPUs (AMD EPYC).", "r²SCAN+rVV10 single point, 3 runs (115 atoms): 109 to 186 s each on 8 vCPUs (AMD EPYC).", "rev-vdW-DF2 and RPBE single points (115 atoms): 45 s on 8 vCPUs (AMD EPYC).", "HSE06 single point (115 atoms): 14 s on one H200.", "ωB97M-V single point (115 atoms): 21 s on one H200."]}